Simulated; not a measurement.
{"formula": "AgCuHgGeS4", "space_group": "I-4", "property": "surface energy and band edges", "of": {"face": "(1 0 3)", "terminations": ["half a plane of Ag, with S at 0.23 Å beneath it as cut", "half a plane of Ag, with S at 0.39 Å beneath it as cut"]}, "method": {"name": "r²SCAN on a slab", "program": "dft"}, "notes": ["The cut leaves half of one plane on each side, and a face that ends in a whole plane can have very different values.", "The cut breaks 3.5 Ag–S (2.53 Å), 3.5 Cu–S (2.29 Å), 1.8 Ge–S (2.25 Å) and 1.8 Hg–S (2.59 Å) bonds per nm², for the two new faces together.", "The slab's two sides differ, so its energy and stress are their means, and any pair of numbers is in the order of the terminations.", "The slab is bare and stoichiometric. A learned potential (PET-OMat) chose its cut.", "The values leave out spin–orbit coupling.", "The remaining notes are on the crystal's structure and ground state.", "r²SCAN puts Cu's and Ag's filled d levels too high, so such a compound's gap is typically 0.6 to 1.1 eV too narrow, and can close."], "caution": "Some of these results are doubtful; see the notes after them.", "structure": {"cell": {"a": 5.632, "c": 10.804}, "sites": [["Ag", "2a", 0, 0, 0], ["Cu", "2b", 0, 0, 0.5], ["Hg", "2c", 0, 0.5, 0.25], ["Ge", "2d", 0, 0.5, 0.75], ["S", "8g", 0.2051, 0.2579, 0.6237]], "relaxed_in": "r²SCAN", "starting_structure": "a calculated one from the Open Quantum Materials Database", "slab": {"atoms": 96, "thickness_A": 18.2, "surface_cell": {"a": 10.42, "b": 11.26, "gamma": 74.3}}}, "values": {"mean_surface_energy_J_per_m2": null, "ionisation_energy_eV": null, "electron_affinity_eV": null}, "ground_state": {"method": "r²SCAN", "program": "dft", "energy_above_hull_meV_per_atom": 6, "magnetic_order": "none"}, "notes_on_the_results": {"notes": ["As cut, the slab seems to have an electric field inside, from a polar cut or from charge that passes between its sides, and it wasn't relaxed. Another termination of this face needn't have one. Such a field tilts a slab's levels, and makes its energy depend on its thickness. So its figures are unreliable, and none is given as a value."], "on_the_method": {"known_error": "None applies, since it gives no value."}}, "run_times": {"this_property": ["The learned potential PET-OMat, first guess at the structure, which DFT may not use (8 atoms): 8 s on 4 vCPUs (AMD EPYC).", "The learned potential PET-OMat, screening and relaxations of candidate slabs, 3 runs (at most 128 atoms): from 45 s (1 face) to 5.4 min (14 faces) on 16 vCPUs (AMD EPYC), summing to 7.3 min.", "r²SCAN single point, 24 runs: from 17 s (16 atoms, 105 k-points) to 7.6 min (96 atoms, 30 k-points, cell with vacuum) on 16 vCPUs (AMD EPYC), summing to 43 min.", "r²SCAN single point (8 atoms, 180 k-points): 24 s on 4 vCPUs (AMD EPYC).", "r²SCAN relaxation in a fixed cell, 6 runs (cell with vacuum): from 55 s (48 atoms, 8 k-points, 5 steps) to 4.1 min (80 atoms, 12 k-points, 7 steps) on 16 vCPUs (AMD EPYC), summing to 11 min.", "r²SCAN single point with band energies, 3 runs (15 k-points, cell with vacuum): from 1.7 min (48 atoms, bands at 22 k-points) to 3.6 min (80 atoms, bands at 17 k-points) on 16 vCPUs (AMD EPYC), summing to 8.2 min.", "r²SCAN single point with band energies (8 atoms, 5×5×5 k-mesh, bands at 1 k-point): 11 s on 4 vCPUs (AMD EPYC).", "HSE06 single point with band energies (8 atoms, 5×5×5 k-mesh, bands at 1 k-point): 33 s on 16 vCPUs (AMD EPYC).", "HSE06 single point, 3 runs (6 k-points, cell with vacuum): from 14 min (32 atoms) to 39 min (48 atoms) on 16 vCPUs (AMD EPYC), summing to 87 min.", "Together these used 42 vCPU-hours.", "These runs were for 5 cuts of its faces together."]}}